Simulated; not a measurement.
{"formula": "VMo2Rh9", "space_group": "P4/mmm", "property": "plasma frequency and Fermi velocity", "method": {"name": "r²SCAN", "program": "The DFT code and BoltzTraP2 26.3.1", "known_error": "In our tests on 28 metals, its plasma frequencies missed the measured ones by 13% in the median and were mostly too high, most of all in the magnets Fe and FeSn, at 1.7 and 2.6 times the measured."}, "notes": ["BoltzTraP2 interpolated the bands from 1944 irreducible k-points. The sums over the Fermi surface are at 300 K, without spin–orbit coupling. The plasma frequency is Drude's, unscreened. All electrons are taken to have one mean free path λ, which isn't calculated. Correlations that make electrons heavier are left out."], "structure": {"cell": {"a": 3.811, "c": 11.438}, "sites": [["V", "1a", 0, 0, 0], ["Mo", "2g", 0, 0, 0.33], ["Rh", "1c", 0.5, 0.5, 0], ["Rh", "2e", 0, 0.5, 0.5], ["Rh", "2h", 0.5, 0.5, 0.3331], ["Rh", "4i", 0, 0.5, 0.1646]], "relaxed_in": "r²SCAN", "starting_structure": "a calculated one from the Alexandria database"}, "values": {"plasma_frequency_eV": 5.3, "rms_fermi_velocity_1e5_m_per_s": 4.78, "resistivity_times_mean_free_path_1e-16_ohm_m2": 9.02, "lowest_plasma_frequency_eV": 4.97, "highest_plasma_frequency_eV": 5.46, "resistivity_times_mean_free_path_along_best_axis_1e-16_ohm_m2": 8.62, "resistivity_times_mean_free_path_along_worst_axis_1e-16_ohm_m2": 9.97}, "ground_state": {"method": "r²SCAN", "program": "dft", "energy_above_hull_meV_per_atom": 41, "magnetic_order": "none"}, "notes_on_the_results": {"notes": ["The plasma frequency is 5.46 eV in the ab plane and 4.97 along c, with a root mean square of 5.30. On their own k-mesh, these sums have 0.65 states per eV and atom at the Fermi level.", "The resistivity times λ is 8.62 × 10⁻¹⁶ Ω m² in the ab plane and 9.97 along c, with a harmonic mean of 9.02."]}, "run_times": {"this_property": ["r²SCAN single point with band energies (12 atoms, 256 k-points, bands at 56 k-points): 20 s on 4 vCPUs (Intel Xeon).", "r²SCAN single point with band energies, 11 runs (12 atoms, 256 k-points): from 6 s (bands at 126 k-points) to 30 s (bands at 648 k-points) on 16 vCPUs, summing to 2.9 min.", "BoltzTraP2, band interpolation and Boltzmann transport, 5 runs (12 atoms): from 9 s (17 bands, 56 irreducible k-points) to 60 s (19 bands, 1,944 irreducible k-points) on 4 vCPUs (AMD EPYC), summing to 1.9 min.", "Together these used 55 vCPU-minutes."]}}